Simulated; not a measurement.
{"material": "an amorphous solid of 14.7% Na₂O, 16.2% K₂O, 18.4% BaO, 50.7% P₂O₅ by moles", "nominal_atomic_percent": {"Ba": 3.79, "K": 6.71, "Na": 6.08, "O": 62.49, "P": 20.92}, "how_its_cells_were_made": "The learned potential PET-MAD-S 1.6 cooled 6 melts of about 101 atoms (starting temperature 2500 to 2800 K) at 55 to 62 K/ps, with its pressure corrected to DFT's, to 45% of their starting temperature, and then to 300 K in a few ps. VASP, in r²SCAN+rVV10 without spin, then relaxed each glass's atoms and volume at 0 K. Springs kept the hot anions from pairing. So fast a quench leaves more disorder than a real glass has, and the composition may really crystallise or unmix.", "cell": "Number 3 of 6. One cell's values scatter about the glass's.", "atoms_in_the_cell": {"Ba": 4, "K": 7, "Na": 6, "O": 63, "P": 21}, "structure": {"method": "A learned potential's quench, last relaxed in r²SCAN+rVV10 by our DFT code.", "cubic_cell_side_angstrom": 11.481, "positions_angstrom": {"Ba": [[10.03, 8.55, 0.43], [5.35, 9.85, 4.64], [1.63, 7.26, 3.97], [3.06, 2.82, 4.76]], "K": [[4.88, 8.0, 10.54], [3.76, 0.16, 0.54], [10.64, 1.63, 7.04], [8.96, 5.91, 4.08], [9.05, 4.4, 0.49], [10.79, 8.03, 7.57], [4.3, 4.15, 0.91]], "Na": [[4.11, 5.69, 7.79], [8.71, 10.95, 3.53], [6.89, 1.52, 11.47], [2.72, 0.96, 8.4], [9.92, 2.82, 3.42], [7.7, 10.22, 9.49]], "O": [[1.38, 4.73, 5.02], [7.86, 1.5, 3.55], [2.92, 9.69, 6.5], [0.8, 7.41, 1.29], [0.27, 4.82, 7.32], [5.76, 10.58, 2.23], [11.17, 0.12, 0.86], [7.9, 3.89, 2.83], [2.78, 9.67, 10.42], [10.7, 0.77, 3.3], [5.17, 1.25, 8.95], [4.9, 5.34, 9.98], [6.83, 1.4, 6.9], [1.75, 2.76, 7.25], [8.3, 6.82, 1.6], [4.94, 4.16, 6.33], [2.0, 3.34, 2.04], [3.63, 0.54, 3.43], [1.52, 5.18, 0.35], [1.06, 11.2, 7.34], [2.06, 1.87, 10.46], [0.28, 9.05, 10.08], [2.39, 4.79, 8.72], [5.94, 6.33, 2.32], [9.16, 1.65, 0.37], [6.67, 3.72, 10.91], [6.01, 2.38, 1.99], [6.23, 10.81, 7.58], [8.75, 11.37, 7.75], [0.57, 9.29, 5.65], [0.36, 3.38, 9.26], [11.23, 4.62, 2.16], [6.1, 3.07, 4.44], [4.13, 4.98, 3.44], [10.99, 9.81, 2.62], [11.06, 1.31, 10.21], [2.82, 9.61, 3.51], [7.27, 6.04, 10.12], [1.9, 8.4, 8.39], [7.24, 8.15, 3.51], [0.2, 3.13, 0.25], [6.44, 8.43, 1.09], [9.5, 10.9, 10.59], [1.45, 11.46, 2.45], [11.02, 6.34, 5.5], [6.23, 5.62, 4.69], [7.52, 4.26, 6.19], [2.67, 7.14, 6.42], [8.42, 5.85, 7.88], [4.42, 8.21, 7.92], [3.27, 6.78, 1.19], [10.49, 3.85, 5.36], [8.17, 10.19, 1.5], [4.5, 7.4, 4.15], [8.94, 3.34, 8.13], [7.68, 10.82, 5.49], [8.28, 8.08, 9.06], [4.36, 0.8, 6.56], [6.31, 10.57, 11.26], [1.8, 11.4, 4.98], [2.02, 7.24, 10.54], [6.58, 4.31, 8.44], [9.77, 6.26, 10.04]], "P": [[6.1, 4.23, 5.43], [7.97, 4.33, 7.7], [3.07, 8.27, 7.3], [0.9, 4.09, 1.38], [1.36, 3.96, 8.07], [0.68, 2.4, 10.43], [7.09, 7.48, 2.19], [7.59, 11.42, 6.85], [7.07, 2.64, 3.02], [11.33, 11.24, 2.41], [5.05, 6.13, 3.63], [6.26, 4.78, 9.97], [6.7, 10.1, 1.17], [2.5, 11.06, 3.57], [0.03, 4.91, 5.68], [10.04, 0.6, 11.28], [1.45, 10.36, 6.18], [5.46, 0.8, 7.57], [1.93, 6.73, 0.57], [1.72, 8.74, 9.95], [8.53, 6.64, 9.33]]}}, "density": {"method": "The volume that VASP's r²SCAN+rVV10 gave after the learned potential's quench.", "known_error": "It was 4% from the measured density (root mean square) in 45 oxide glasses and dense films.", "g_per_cm3": 2.87}, "thermal_conductivity": {"method": "Calculated by the harmonic theory of Allen and Feldman, in r²SCAN+rVV10 without spin, by our plane-wave PAW DFT code. That relaxed the cell's atoms again at its volume, to 0.003 eV/Å, and found its force constants by perturbation theory, at 500 eV and Γ. They were interpolated to 4×4×4 wavevectors, with the long-ranged forces of the Born charges. A mode's diffusivity sums its couplings to the others by the heat flux, and we gave that sum's delta function a Gaussian's standard deviation of 1.2 meV, which is four spacings of the lower half of the modes. The modes have Bose–Einstein statistics, and the structure is frozen at every temperature. Anharmonicity, the long free paths of sound waves, any electrons' heat and a film's interfaces are left out.", "known_error": "It usually reads low, and it failed its check on films. For about 55 bulk oxide glasses at room temperature, it gave a median 0.8 of the measured value, and 0.65 to 1.1 for eight in ten. About a quarter of those were measured as diffusivities, which we multiplied by our own heat capacities. For 19 oxide and nitride films the median was 0.8 too, but that range was 0.5 to 1.6, and it predicted the changes between one laboratory's films no better than assuming none. In–Zn and In–Ga–Zn oxides read 0.45 to 0.75, and no oxide of Hf or Zr could be checked. Other temperatures are nearly unchecked, and the cold values can be much lower still, as Si₃N₄'s was at 100 K.", "cautions": ["Some of these results are doubtful; see the notes after them."], "at_300_k_w_per_m_k": 0.41, "along_x_y_and_z_at_300_k_w_per_m_k": [0.374, 0.388, 0.466], "by_temperature_w_per_m_k": {"100 K": 0.293, "150 K": 0.341, "200 K": 0.371, "250 K": 0.393, "300 K": 0.41, "400 K": 0.434, "500 K": 0.45, "600 K": 0.462}, "notes_on_the_results": {"cautions": ["In this cell, some interpolated modes away from Γ are imaginary, and are left out."]}}, "dielectric_response": {"method": "Perturbation theory in r²SCAN+rVV10 by our DFT code, on a shifted 2×2×2 mesh, with the ions' part from the harmonic modes at Γ. One soft mode can dominate that part in a cell.", "known_error": "These weren't themselves checked against measurements. In 356 oxide cells both constants were a median 2% above those of a method in VASP, whose static constant erred by about 25% against measured oxides. That one was 1.6 to 1.8 times too high for five of nine films with much La or Zr, and only 0.4 to 0.6 of the four highest measured constants, those of Nb₂O₅, SrTa₂O₆, LaLuO₃ and a bismuth borate.", "electronic_dielectric_constant": 2.32, "static_dielectric_constant": 7.31, "mean_born_charges_e": {"Ba": 2.62, "K": 1.2, "Na": 1.1, "O": -1.48, "P": 3.23}}, "run_times": ["r²SCAN+rVV10 relaxation, perturbation theory with a field and Allen–Feldman sums in our DFT code (101 atoms): 569 s on 16 vCPUs (AMD EPYC)."]}